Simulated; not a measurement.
{"material": "Ni(111) on MoSi₂(110) (molybdenum disilicide structure)", "family": "metal films on ceramics with which they would react", "design": {"metal": "Ni(111)", "substrate": "MoSi2(110)"}, "interface": "Ni(111) on MoSi₂(110) (molybdenum disilicide structure)", "metal_structure": "fcc", "model": "A clean film on a clean face, at 0 K. It is strained to a common cell with at least six of its atoms to a layer, and never to a smaller one or a multiple of that, even where the two lattices match, so it usually meets the face at many different sites. The work of adhesion is the work to part them, or twice the metal's surface energy if that is less. The contact angle follows from it by the Young–Dupré equation.", "method": "r²SCAN+rVV10 with PAW at 450 eV, in the DFT code. The learned potential PET-MAD searched for the face's reconstruction and the film's placing, and DFT relaxed the lowest that it found, with the ceramic's lower half held and the film's outer layers rigid. There is no dipole correction. Each material's crystal and surface energy, and an insulator's band edges, were calculated once beforehand, and aren't among this design's timed runs.", "check_against_measurements": {"summary": "This method failed its check. On 45 pairs that would react, changes in the work of adhesion were 1.3 J/m² from those of liquid drops, mostly read at second hand, where 0.45 was allowed and predicting none gives 0.94. Under half of the large changes had the right sign. The drops' works were divided by 0.78, for temperature. A real drop lies on the products of its reaction, while this film lies on the unreacted crystal. The angle was not scored, and the height and any barrier are unchecked.", "properties": {}}, "warnings": ["The pair was screened for reactions by a potential with no spin, which can miss this metal's."], "work_of_adhesion_J_per_m2": 4.33, "work_to_part_J_per_m2": 4.33, "work_to_part_before_sides_relax_J_per_m2": 4.52, "work_to_part_by_PET_MAD_J_per_m2": 4.22, "given_back_as_sides_relax_J_per_m2": {"film": 0.13, "ceramic": 0.07}, "contact_angle_degrees": 41, "metal_surface_energy_J_per_m2": 2.47, "ceramic_surface_energy_mean_of_both_faces_J_per_m2": 2.56, "first_layer_above_highest_ceramic_atom_angstrom": 2.0, "first_layer_to_nearest_ceramic_atom": {"Ni–Mo": {"least_angstrom": 2.39, "mean_angstrom": 2.7, "film_atoms": 13, "film_atoms_near_the_least": 8, "near_means_within_angstrom": 0.35}, "Ni–Si": {"least_angstrom": 2.22, "mean_angstrom": 2.41, "film_atoms": 13, "film_atoms_near_the_least": 11, "near_means_within_angstrom": 0.35}}, "in_the_top_angstrom_of_a_cell_of_the_bare_face": "2 Si and 1 Mo", "area_angstrom2": 70.6, "film_principal_strains": [0.0231, 0.0206], "angle_as_laid_between_film_shortest_in_plane_bond_and_face_shortest_repeat_degrees": 13.9, "k_mesh": [3, 3, 1], "crystals": ["MoSi₂ is indexed in I4/mmm, with a = 3.197 Å, c = 7.811 Å, as DFT relaxed it. It started from the Crystallography Open Database's entry 1010282, which PET-MAD relaxed first."], "structure_relaxed_by_PET_MAD": {"cell_angstrom": [[9.025, 0.0, 0.0], [4.496, 7.826, 0.0], [0.0, 0.0, 25.775]], "elements": ["Mo", "Mo", "Mo", "Mo", "Si", "Si", "Si", "Si", "Si", "Si", "Si", "Si", "Mo", "Mo", "Mo", "Mo", "Si", "Si", "Si", "Si", "Si", "Si", "Si", "Si", "Mo", "Mo", "Mo", "Mo", "Si", "Si", "Si", "Si", "Si", "Si", "Si", "Si", "Mo", "Mo", "Mo", "Mo", "Si", "Si", "Si", "Si", "Si", "Si", "Si", "Si", "Ni", "Ni", "Ni", "Ni", "Ni", "Ni", "Ni", "Ni", "Ni", "Ni", "Ni", "Ni", "Ni", "Ni", "Ni", "Ni", "Ni", "Ni", "Ni", "Ni", "Ni", "Ni", "Ni", "Ni", "Ni", "Ni", "Ni", "Ni", "Ni", "Ni", "Ni", "Ni", "Ni", "Ni", "Ni", "Ni", "Ni", "Ni", "Ni", "Ni", "Ni", "Ni", "Ni", "Ni", "Ni", "Ni", "Ni", "Ni", "Ni", "Ni", "Ni", "Ni"], "positions_angstrom": [[3.382, 1.956, 5.577], [5.63, 5.869, 5.577], [7.895, 1.956, 5.577], [10.143, 5.869, 5.577], [5.65, 3.269, 5.5], [7.898, 7.182, 5.5], [10.162, 3.269, 5.5], [12.411, 7.182, 5.5], [1.112, 0.644, 5.5], [3.36, 4.557, 5.5], [5.624, 0.644, 5.5], [7.873, 4.557, 5.5], [0.0, 0.0, 7.746], [2.248, 3.913, 7.746], [4.513, 0.0, 7.746], [6.761, 3.913, 7.746], [2.266, 1.312, 7.746], [4.515, 5.224, 7.746], [6.779, 1.312, 7.746], [9.027, 5.224, 7.746], [4.494, 2.601, 7.746], [6.742, 6.514, 7.746], [9.007, 2.601, 7.746], [11.255, 6.514, 7.746], [3.385, 1.967, 10.024], [5.618, 5.862, 10.025], [7.892, 1.955, 10.004], [10.135, 5.874, 10.003], [5.639, 3.263, 10.023], [7.876, 7.182, 10.004], [10.174, 3.282, 9.988], [12.403, 7.179, 10.006], [1.131, 0.651, 10.008], [3.368, 4.566, 10.024], [5.629, 0.652, 10.008], [7.859, 4.55, 9.994], [4.514, 7.841, 12.19], [2.224, 3.967, 12.233], [8.982, 7.816, 12.189], [6.773, 3.862, 12.238], [2.298, 1.336, 12.347], [4.465, 5.263, 12.301], [6.811, 1.251, 12.307], [8.943, 5.234, 12.176], [4.538, 2.553, 12.31], [6.699, 6.503, 12.329], [9.085, 2.608, 12.158], [11.22, 6.579, 12.306], [22.092, 10.53, 14.301], [24.548, 10.984, 14.464], [18.015, 11.727, 14.131], [25.378, 13.507, 14.263], [20.506, 12.422, 14.486], [18.774, 14.138, 14.242], [21.436, 8.148, 14.365], [22.985, 12.884, 14.319], [21.227, 14.724, 14.332], [14.84, 8.672, 14.35], [23.648, 15.289, 14.363], [17.274, 9.292, 14.258], [19.698, 9.944, 14.274], [22.528, 9.119, 16.321], [15.947, 9.661, 16.35], [18.339, 10.331, 16.27], [16.63, 12.108, 16.284], [20.762, 10.921, 16.328], [19.014, 12.722, 16.298], [26.35, 14.533, 16.282], [23.196, 11.512, 16.336], [21.54, 13.356, 16.354], [19.758, 15.103, 16.305], [23.953, 13.92, 16.324], [17.703, 7.924, 16.31], [20.091, 8.541, 16.329], [13.859, 7.71, 18.274], [16.288, 8.312, 18.274], [18.716, 8.914, 18.274], [16.977, 10.72, 18.274], [21.145, 9.516, 18.274], [19.406, 11.322, 18.274], [17.666, 13.128, 18.274], [23.574, 10.118, 18.274], [21.834, 11.924, 18.274], [20.095, 13.73, 18.274], [24.263, 12.526, 18.274], [22.523, 14.332, 18.274], [24.952, 14.934, 18.274], [22.184, 10.519, 20.276], [24.613, 11.121, 20.276], [18.016, 11.723, 20.276], [25.302, 13.529, 20.276], [20.445, 12.325, 20.276], [18.706, 14.131, 20.276], [21.495, 8.111, 20.276], [22.874, 12.927, 20.276], [21.134, 14.733, 20.276], [14.899, 8.713, 20.276], [23.563, 15.335, 20.276], [17.327, 9.315, 20.276], [19.756, 9.917, 20.276]]}, "structure_relaxed_by_DFT": {"cell_angstrom": [[9.025, 0.0, 0.0], [4.496, 7.826, 0.0], [0.0, 0.0, 25.775]], "elements": ["Mo", "Mo", "Mo", "Mo", "Si", "Si", "Si", "Si", "Si", "Si", "Si", "Si", "Mo", "Mo", "Mo", "Mo", "Si", "Si", "Si", "Si", "Si", "Si", "Si", "Si", "Mo", "Mo", "Mo", "Mo", "Si", "Si", "Si", "Si", "Si", "Si", "Si", "Si", "Mo", "Mo", "Mo", "Mo", "Si", "Si", "Si", "Si", "Si", "Si", "Si", "Si", "Ni", "Ni", "Ni", "Ni", "Ni", "Ni", "Ni", "Ni", "Ni", "Ni", "Ni", "Ni", "Ni", "Ni", "Ni", "Ni", "Ni", "Ni", "Ni", "Ni", "Ni", "Ni", "Ni", "Ni", "Ni", "Ni", "Ni", "Ni", "Ni", "Ni", "Ni", "Ni", "Ni", "Ni", "Ni", "Ni", "Ni", "Ni", "Ni", "Ni", "Ni", "Ni", "Ni", "Ni", "Ni", "Ni", "Ni", "Ni", "Ni", "Ni", "Ni", "Ni"], "positions_angstrom": [[3.382, 1.956, 5.577], [5.63, 5.869, 5.577], [7.895, 1.956, 5.577], [10.143, 5.869, 5.577], [5.65, 3.269, 5.5], [7.898, 7.182, 5.5], [10.162, 3.269, 5.5], [12.411, 7.182, 5.5], [1.112, 0.644, 5.5], [3.36, 4.557, 5.5], [5.624, 0.644, 5.5], [7.873, 4.557, 5.5], [0.0, 0.0, 7.746], [2.248, 3.913, 7.746], [4.513, 0.0, 7.746], [6.761, 3.913, 7.746], [2.266, 1.312, 7.746], [4.515, 5.224, 7.746], [6.779, 1.312, 7.746], [9.027, 5.224, 7.746], [4.494, 2.601, 7.746], [6.742, 6.514, 7.746], [9.007, 2.601, 7.746], [11.255, 6.514, 7.746], [3.383, 1.97, 10.01], [5.622, 5.862, 10.01], [7.891, 1.957, 9.989], [10.14, 5.874, 9.991], [5.633, 3.261, 10.028], [7.874, 7.182, 10.015], [10.167, 3.278, 9.993], [12.4, 7.179, 10.014], [1.131, 0.65, 10.017], [3.37, 4.57, 10.028], [5.631, 0.65, 10.012], [7.864, 4.555, 9.997], [4.516, 7.842, 12.201], [2.229, 3.96, 12.23], [8.988, 7.82, 12.191], [6.766, 3.877, 12.23], [2.289, 1.336, 12.363], [4.459, 5.269, 12.321], [6.816, 1.258, 12.308], [8.948, 5.236, 12.193], [4.544, 2.55, 12.331], [6.712, 6.512, 12.346], [9.074, 2.613, 12.173], [11.212, 6.578, 12.322], [22.124, 10.517, 14.339], [24.577, 10.987, 14.48], [18.023, 11.729, 14.178], [25.366, 13.497, 14.296], [20.506, 12.417, 14.498], [18.759, 14.139, 14.294], [21.442, 8.143, 14.408], [22.973, 12.884, 14.354], [21.209, 14.727, 14.388], [14.848, 8.678, 14.405], [23.634, 15.288, 14.409], [17.293, 9.283, 14.306], [19.727, 9.949, 14.303], [22.524, 9.113, 16.375], [15.952, 9.668, 16.403], [18.354, 10.322, 16.333], [16.631, 12.099, 16.339], [20.77, 10.929, 16.371], [19.034, 12.716, 16.35], [26.35, 14.529, 16.337], [23.213, 11.504, 16.376], [21.536, 13.343, 16.405], [19.764, 15.109, 16.366], [23.949, 13.917, 16.376], [17.706, 7.916, 16.363], [20.09, 8.534, 16.383], [13.866, 7.705, 18.336], [16.294, 8.307, 18.336], [18.723, 8.909, 18.336], [16.984, 10.714, 18.336], [21.152, 9.511, 18.336], [19.412, 11.316, 18.336], [17.673, 13.122, 18.336], [23.58, 10.112, 18.336], [21.841, 11.918, 18.336], [20.101, 13.724, 18.336], [24.269, 12.52, 18.336], [22.53, 14.326, 18.336], [24.958, 14.928, 18.336], [22.191, 10.514, 20.338], [24.62, 11.116, 20.338], [18.023, 11.718, 20.338], [25.309, 13.524, 20.338], [20.452, 12.32, 20.338], [18.712, 14.126, 20.338], [21.502, 8.106, 20.338], [22.88, 12.922, 20.338], [21.141, 14.728, 20.338], [14.905, 8.708, 20.338], [23.569, 15.33, 20.338], [17.334, 9.31, 20.338], [19.762, 9.912, 20.338]]}, "notes_on_the_results": {"warnings": ["By PET-MAD's energies of known phases, these two would react, by 0.32 eV an atom. This is their contact before any new phase has grown."]}, "run_times": ["search of a film's placings with PET-MAD (100 atoms): 55 s on 16 vCPUs (AMD EPYC).", "r²SCAN+rVV10 relaxation of a slab, 5 runs (48 to 100 atoms): 49 to 715 s each on 16 vCPUs (Intel Xeon)."]}